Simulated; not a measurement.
{"formula": "Ag2HgSnTe2S2", "space_group": "C2", "property": "Mössbauer parameters", "of": {"nucleus": "119Sn"}, "method": {"name": "r²SCAN+rVV10", "program": "dft", "known_error": "In our tests its isomer shifts missed 27 measured ones by 0.12 mm/s on average, and its splittings were typically a quarter off, and too large for tin(II)."}, "notes": ["The parameters are for atoms at rest. The splitting has the sign of eQVzz, for the excited nucleus's tabulated quadrupole moment Q of −132 mb (Stone, IAEA, INDC(NDS)-0833, 2021).", "The isomer shift is against CaSnO₃ or SnO₂, from the density at the nucleus by a straight line that is fitted to measured shifts. How well it ranks similar crystals hasn't been tested.", "Spin–orbit coupling is left out, which can move the gradients at and beside Hg, Sn and Te. In our tests it moved some heavy elements' by next to nothing, and Bi's in Bi₂Se₃ by over half.", "The remaining notes are on the crystal's structure and ground state.", "The ground state's two gaps alone don't show whether spin–orbit coupling has inverted the bands.", "r²SCAN+rVV10 puts Cu's and Ag's filled d levels too high, so such a compound's gap is typically 0.6 to 1.1 eV too narrow, and can close."], "structure": {"cell": {"a": 13.691, "b": 6.03, "c": 6.036, "beta": 115.1}, "sites": [["Ag", "4c", 0.2473, 0, 0.3168], ["Hg", "2a", 0, 0.5436, 0], ["Sn", "2b", 0, 0.057, 0.5], ["Te", "4c", 0.1405, 0.7846, 0.8672], ["S", "4c", 0.1143, 0.2678, 0.3591]], "relaxed_in": "r²SCAN+rVV10", "starting_structure": "a calculated one from the Open Quantum Materials Database"}, "values": {"sites": {"Sn": {"isomer_shift_mm_per_s": 1.73, "quadrupole_splitting_mm_per_s": 0.1, "Vzz_1e21_V_per_m2": -1.04, "asymmetry": 0.79, "Vzz_axis": "at 33° to its shortest bond (to S)"}}}, "ground_state": {"method": "r²SCAN+rVV10", "program": "dft", "energy_above_hull_meV_per_atom": 59, "magnetic_order": "none"}, "notes_on_the_results": {"notes": ["By Löwdin's projections, Sn's valence shell holds 1.31 s and 2.08 p electrons, of which the p orbital along the axis of Vzz holds 0.65 electrons, and the two across it 0.72 each on average. These counts move charge from anions to cations, so they compare only between sites with like neighbours, and to about 0.03 electron. So small an imbalance says little about the gradient. In a few test crystals an s electron was worth about +3.6 mm/s of shift, and a p electron −0.4."]}, "run_times": {"this_property": ["r²SCAN+rVV10 single point with electric field gradients (8 atoms, 200 k-points): 31 s on 4 vCPUs (AMD EPYC).", "r²SCAN+rVV10 single point (8 atoms, 200 k-points): 34 s on 4 vCPUs (AMD EPYC).", "Together these used 4.3 vCPU-minutes."]}}